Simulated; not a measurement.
{"formula": "MnVO3", "space_group": "P-1", "property": "lattice thermal conductivity", "of": {"temperature_K": 600}, "method": {"name": "the phonons' Boltzmann equation with three-phonon, four-phonon and isotope scattering but none by spins, and wave-like tunnelling between branches, on forces from r²SCAN+U", "program": "The DFT code, phono3py 4.13 and FourPhonon 1.3, with our own scripts for the force constants", "known_error": "In our test of r²SCAN near 300 K on 7 crystals with such strongly damped phonons, it was typically a factor of 1.4 from the measured value, and mostly too low. None of those was a metal or a magnet, or held hydrogen."}, "notes": ["The crystal is taken as perfectly ordered, and any mixing of its elements on one kind of site, as in a solid solution, would usually lower the conductivity, and greatly if their masses differ widely.", "The conductivity is a mean over directions, for the perfect lattice as it is at 0 K, whether or not that survives to this temperature.", "The force constants were fitted to the forces in 70 randomly displaced supercells, with Born charges found by perturbation theory with PBEsol+U, on the crystal as relaxed in that, with a U of 3.9 eV on Mn and 2.4 eV on V.", "The forces are those of the antiferromagnetic state that was calculated, at 0 K. Heat that the spins carry is left out, and so is their scattering of phonons. That scattering would lower the lattice's part, above all where the spins are disordered. In our test at 300 K, MnF₂, MnO and MnTe, and NiO and Fe₂O₃ with a U, came out at 0.7 to 1.4 times their measured conductivities, but Cr₂O₃ at 3.4 times.", "The strongest bonds set the cubic forces' share, which says little of a loosely held atom.", "The carriers' medians are weighted by the heat that each mode carries, and that of the free path needn't be the product of the other two. These medians follow whichever modes still carry the heat, so more scattering can raise them.", "Branches are counted from the lowest at each wavevector.", "The phonons' mesh has 1,089 wavevectors, and a listed mode's share of the heat is that of all its equivalent wavevectors together. The modes nearest Γ also stand for the longer waves that the mesh misses, so their shares, and those of the lowest frequencies, depend on the mesh.", "Tunnelling between branches is in the conductivity, and is left out of the shares of the heat and of the medians.", "An element's sites are numbered in the order in which the structure lists them.", "The heat capacity and the diffusivity too are the vibrations' alone.", "Wavevectors q are in the reciprocal axes of the conventional cell.", "The remaining notes are on the crystal's structure and ground state.", "In our tests on oxides, the gap in r²SCAN with a U missed measured ones by 0.5 eV on average, and was about as often too wide as too narrow.", "r²SCAN+U can choose the wrong magnetic order, or give one to a crystal that really has none.", "With a U, an order of the d orbitals can distort a crystal far more than it really does."], "caution": "Some of these results are doubtful; see the notes after them.", "values": {"conductivity_W_per_m_K": 4.0, "conductivity_by_axis_W_per_m_K": {"a": 4.4, "b": 4.3, "c": 3.8}, "principal_conductivities_W_per_m_K": [3.6, 4.0, 4.5], "isotopically_pure_conductivity_W_per_m_K": 4.0, "conductivity_in_100_nm_grains_W_per_m_K": 3.3, "conductivity_by_axis_within_one_100_nm_grain_W_per_m_K": {"a": 3.6, "b": 3.5, "c": 3.1}, "frequency_below_which_heat_is_carried_in_100_nm_grains_cm-1": {"50%": 98, "90%": 315}, "percent_of_heat_by_the_lowest_three_branches_in_100_nm_grains": 69, "lattice_thermal_diffusivity_mm2_per_s": 1.1, "isochoric_heat_capacity_MJ_per_m3_K": 3.63, "heat_carriers": {"median_free_path_nm": 15, "median_speed_km_per_s": 3.7, "median_lifetime_ps": 3.3, "percent_of_heat_capacity_that_carries_half_the_heat": 0.62}, "frequency_below_which_heat_is_carried_cm-1": {"50%": 82, "90%": 266}, "percent_of_heat_by_frequency_cm-1": {"0 to 50": 20, "50 to 100": 42, "100 to 150": 16, "150 to 200": 7, "200 to 250": 5, "250 to 300": 2, "300 to 350": 2, "350 to 400": 1, "400 to 450": 1, "over 450": 5}, "percent_of_heat_by_branch": {"1": 20, "2": 30, "3": 26, "4": 2, "5": 2, "6": 3, "7 to 30": 17}, "modes_that_carry_the_most_heat": [{"branch": 3, "at": "q = (0, 0, 1/9)", "equivalent_wavevectors": 2, "frequency_cm-1": 54, "speed_km_per_s": 6.8, "lifetime_ps": 18, "percent_of_heat": 3.3}, {"branch": 3, "at": "q = (1/11, 1/11, 1/9)", "equivalent_wavevectors": 2, "frequency_cm-1": 60, "speed_km_per_s": 7.8, "lifetime_ps": 11, "percent_of_heat": 2.8}, {"branch": 3, "at": "q = (1/11, 0, 0)", "equivalent_wavevectors": 2, "frequency_cm-1": 58, "speed_km_per_s": 8.0, "lifetime_ps": 11, "percent_of_heat": 2.7}, {"branch": 3, "at": "q = (0, 1/11, 0)", "equivalent_wavevectors": 2, "frequency_cm-1": 53, "speed_km_per_s": 7.4, "lifetime_ps": 11, "percent_of_heat": 2.2}, {"branch": 2, "at": "q = (1/11, 1/11, 0)", "equivalent_wavevectors": 2, "frequency_cm-1": 34, "speed_km_per_s": 4.1, "lifetime_ps": 33, "percent_of_heat": 2.0}, {"branch": 1, "at": "q = (0, 1/11, 1/9)", "equivalent_wavevectors": 2, "frequency_cm-1": 35, "speed_km_per_s": 3.9, "lifetime_ps": 33, "percent_of_heat": 1.9}, {"branch": 2, "at": "q = (1/11, 0, 1/9)", "equivalent_wavevectors": 2, "frequency_cm-1": 37, "speed_km_per_s": 4.0, "lifetime_ps": 31, "percent_of_heat": 1.8}, {"branch": 1, "at": "q = (1/11, 1/11, 0)", "equivalent_wavevectors": 2, "frequency_cm-1": 32, "speed_km_per_s": 3.8, "lifetime_ps": 29, "percent_of_heat": 1.5}], "heat_capacity_weighted_anharmonic_linewidth_percent_of_frequency": 5.0, "cubic_forces_at_classical_thermal_displacements_percent_of_harmonic": 23, "four_phonon_percent_of_heat_carrying_phonons_scattering": 12, "tunnelling_percent_of_conductivity": 17}, "structure": {"cell": {"a": 5.012, "b": 5.099, "c": 5.515, "alpha": 62.56, "beta": 64.61, "gamma": 61.57}, "sites": [["Mn", "2i", 0.1449, 0.1371, 0.08], ["V", "2i", 0.354, 0.3365, 0.4521], ["O", "2i", 0.0751, 0.4464, 0.2714], ["O", "2i", 0.2805, 0.9343, 0.7293], ["O", "2i", 0.4713, 0.7141, 0.2645]], "relaxed_in": "r²SCAN+U (U = 1.7 eV on Mn and 1 eV on V)", "starting_structure": "a calculated one from the Open Quantum Materials Database"}, "ground_state": {"method": "r²SCAN+U", "program": "dft", "energy_above_hull_meV_per_atom": 13, "magnetic_order": "antiferromagnetic"}, "notes_on_the_results": {"notes": ["The direction of the lowest principal value lies 2° from the normal to a and b.", "The conductivity would be 11% higher without four-phonon scattering, and unchanged in the relaxation-time approximation.", "Our own correction for the longest sound waves, which phono3py's mesh samples poorly, gives 12% of the conductivity.", "The grains' walls are taken to scatter every phonon. The conductivity in grains includes 0.68 W/(m K) of tunnelling, which was calculated again with the walls' scattering added to the modes' widths. The values by axis within one grain include tunnelling.", "Tunnelling isn't calculated again for the mean values without four-phonon scattering and with one isotope of each element, but is held at 0.68 W/(m K).", "By the fitted force constants, the lowest optical mode at Γ is 158 cm⁻¹, moving the atoms mostly along c, with 88% of its kinetic energy on Mn; and the lowest mode of the waves that double the cell, at q = (0, 0, 1/2), is 105 cm⁻¹, moving the atoms mostly along b, with 50% of its kinetic energy on V, 32% on O (11% on O1 and 11% on O2) and 17% on Mn. A mode can be low because its atoms are heavy, so these shares needn't show which atom is held most loosely.", "At 600 K its phonons are strongly damped. Heat then also shifts their frequencies, which is left out, and can change the value by a third or more.", "A separate calculation of its harmonic spectrum, by frozen waves, found no imaginary mode at its own wavevectors.", "The remaining notes are on the crystal's structure and ground state.", "The crystal's relaxation began in space group R-3 with 10 atoms in the primitive cell, and didn't keep that symmetry.", "The pattern of the opposed spins is in doubt, since the order that was lowest in rougher runs seems to lack a change of structure by which the ground state gained.", "Against the structure on which the magnetic orders were first compared, the lowest one's relaxation strains the crystal by up to 2.9% and shifts atoms by up to 0.08 Å."]}, "run_times": {"this_property": ["Drawing of randomly displaced supercells: 3 s on 4 vCPUs (AMD EPYC).", "r²SCAN+U single point, 74 runs (spin-polarised): from 20 s (60 atoms, 2×2×2 k-mesh) to 2.6 min (100 atoms, 12 k-points) on 16 vCPUs, summing to 77 min.", "PBEsol+U single point, 4 runs (20 atoms, spin-polarised): from 8 s (24 k-points, light settings) to 15 s (48 k-points) on 4 vCPUs (AMD EPYC), summing to 47 s.", "PBEsol+U single point (20 atoms, 196 k-points, spin-polarised): 20 s on 16 vCPUs (AMD EPYC).", "PBEsol+U search for the lowest filling of the orbitals, 2 runs (20 atoms, 18 k-points, spin-polarised, light settings): 7 to 90 s each on 4 vCPUs (AMD EPYC).", "PBEsol+U relaxation (20 atoms, 48 k-points, spin-polarised, 8 steps): 17 s on 16 vCPUs (AMD EPYC).", "PBEsol+U single point with band energies, 3 runs (20 atoms, 196 k-points, spin-polarised): from 16 s (bands at 30 k-points) to 29 s (bands at 134 k-points) on 16 vCPUs (AMD EPYC), summing to 62 s.", "PBEsol+U DFPT permittivity and Born charges with their ground state (20 atoms, 108 k-points, further k-points of its own for the field's response, spin-polarised): 62 s on 16 vCPUs (AMD EPYC).", "phono3py and FourPhonon, phonon Boltzmann transport with three-phonon scattering and randomly sampled four-phonon processes, after a fit of force constants to given forces (10 atoms, 1,089 three-phonon q-points): 15 min on 16 vCPUs (AMD EPYC).", "Together these used 25 vCPU-hours."]}}